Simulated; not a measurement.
{"formula": "Ag2Nb(S2)(P2S6)", "space_group": "Pnma", "property": "the gap and the moments in a hybrid functional", "method": {"name": "a hybrid functional, starting from the crystal as relaxed in r²SCAN", "program": "dft", "settings": {"hybrid": "B3LYP"}, "run_in": "B3LYP", "as_run": ["The DFT code calculated the crystal as relaxed in r²SCAN, with no atom moved, in B3LYP, which has 20% exact exchange at every range, with parameters fitted to molecules."], "in_general": "Bands and any moments are made self-consistent in the hybrid from the ground state's magnetic order, with atoms held and without spin–orbit coupling. The less a crystal screens, the more exact exchange it needs. In our tests against 125 nonmagnetic solids' measured gaps, HSE06 was mostly nearer where PBE0 gave under 5 eV, which averaged 0.5 too wide. PBE0 was nearer above. Beyond 6.5 eV both fell short. The DFT code gives the levels and the moments, and our own scripts find the band edges among them."}, "notes": ["The DFT code calculated the crystal as relaxed in r²SCAN, with no atom moved, in B3LYP, which has 20% exact exchange at every range, with parameters fitted to molecules."], "values": {"band_gap_by_B3LYP_in_eV": 3.06}, "structure": {"cell": {"a": 12.395, "b": 26.633, "c": 6.813}, "sites": [["Ag", "8d", 0.0819, 0.0552, -0.0039], ["Ag", "8d", 0.1559, 0.0395, 0.5436], ["Nb", "8d", 0.1385, 0.696, 0.9753], ["P", "8d", 0.1128, 0.6064, 0.3172], ["P", "8d", 0.1646, 0.6073, 0.6352], ["S", "4c", 0.0268, 0.25, 0.049], ["S", "4c", 0.1963, 0.25, 0.5051], ["S", "4c", 0.2911, 0.25, 0.7453], ["S", "4c", 0.4335, 0.25, 0.2084], ["S", "8d", 0.0136, 0.6644, 0.2591], ["S", "8d", 0.0284, 0.6215, 0.7892], ["S", "8d", 0.0373, 0.538, 0.2902], ["S", "8d", 0.2469, 0.541, 0.6813], ["S", "8d", 0.2373, 0.166, 0.1872], ["S", "8d", 0.2475, 0.6206, 0.1576]], "relaxed_in": "r²SCAN", "starting_structure": "a measured one from the Crystallography Open Database"}, "notes_on_the_results": {"notes": ["Band gap (B3LYP): 3.06 eV, indirect, from Γ to a point near k = (0, 0, 0.17). At their nearest, the two edges' k-points lie 0.15 Å⁻¹ apart. The least direct gap is 3.11 eV, at Γ. r²SCAN's own gap is 1.91 eV, and its least direct gap is 1.94 eV. Here k is in the reciprocal axes of the conventional cell."]}, "run_times": {"this_calculation": ["B3LYP single point with band energies (104 atoms, 4 k-points, bands at 1 k-point): 4.8 min on 32 vCPUs (Intel Xeon)."]}}